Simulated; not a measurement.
{"material": "amorphous Zn₇₉Ga₁₂In₉ oxide", "family": "amorphous oxide semiconductors", "design": {"base": "Zn", "second": "In", "second_percent": 9, "third": "Ga", "third_percent": 12, "fourth": null, "fourth_percent": 0}, "nominal_atomic_percent": {"Ga": 5.7, "In": 4.28, "O": 52.49, "Zn": 37.53}, "method": "The learned potential PET-MAD-S 1.6 cooled 6 melts of about 100 atoms (starting temperature 2100 to 2600 K) at 46 to 58 K/ps, with its pressure corrected to DFT's, to 45% of their starting temperature, and then to 300 K in a few ps. r²SCAN+rVV10 then relaxed each glass's atoms and volume at 0 K. Springs kept the hot anions from pairing. So fast a quench leaves more disorder than a real glass has, and the composition may really crystallise or unmix. VASP then calculated the cells in r²SCAN+rVV10 at one k-point, without spin. A cell counts as relaxed if no force is over 0.15 eV/Å. A learned potential proposes how the ions follow a strain or a field, and directions in which it slides are pinned. That can leave one cell's modulus a fifth too high. The moduli are Voigt's averages, an upper bound. Neighbours are counted within 1.32 times the cation's usual distance to its three nearest anions, and their means are over the cations. The mean bond length averages each kind of bond's median. The formation energy is from the elements' crystals and molecules, whose runs had their own cutoff and k-meshes, with no correction. The electrons' responses are plain r²SCAN's. ε∞ is from our DFT code, by perturbation theory on a 3×3×3 mesh, with the cells as VASP had relaxed them. The ions' part of κ is VASP's, with Born charges from a finite field at one k-point. The spectrum is VASP's, of independent electrons on a 3×3×3 mesh, with the empty bands raised by HSE06's shift. Tauc's line is fitted where α is 30,000 to 200,000 per cm, and no gap is given where it ends well below the cells' lowest transitions. The index is at 633 nm, from our DFT code's ε∞, with that spectrum's dispersion.", "check_against_measurements": {"summary": "Against measurements on dense films and bulk glasses of oxides and oxynitrides, this method's mean error, and its root-mean-square error in a change, were: density 1% low and 5% (45 cases); Young's modulus 18% low and 21% (29 cases); index 1% high and 3% (34 cases); dielectric constant κ 3% low and 37% (76 cases); Tauc gap 13% low and 23% (31 cases, and 1 with no value). Over amorphous materials of all sorts, they were 1% high and 2% for 50 bond lengths, and 1% high and 13% for 53 coordination numbers. No formation energy or thermal conductivity was compared. Those cases had ε∞ from VASP's finite field at one k-point, so the index and κ with our DFT code's ε∞ haven't been compared with measurements.", "properties": {"density": {"bar": "met", "least_change_taken_as_resolved": "12%"}, "Young's modulus": {"bar": "missed, with an error in a change of 21% (23% among films), against a bar of 11% and 64% for predicting no change", "least_change_taken_as_resolved": "26%"}, "refractive index": {"bar": "missed, with an error in a change of 4.1% among films, against a bar of 3.5% and 19% for predicting no change", "least_change_taken_as_resolved": "7%"}, "dielectric constant κ": {"bar": "missed, with an error in a change of 37% (45% among films), against a bar of 15% and 90% for predicting no change", "least_change_taken_as_resolved": "57%"}, "mean bond length": {"bar": "missed, with an error in a change of 2.7% among films, against a bar of 2% and 22% for predicting no change", "least_change_taken_as_resolved": "4%"}, "mean coordination number": {"bar": "missed, with an error in a change of 13% (15% among films), against a bar of 10% and 69% for predicting no change", "least_change_taken_as_resolved": "17%"}}}, "density_g_per_cm3": {"mean": 5.659, "standard_error": 0.05, "cells": 6}, "youngs_modulus_gpa": {"mean": 93.131, "standard_error": 2.389, "cells": 6}, "refractive_index": {"mean": 2.117, "standard_error": 0.014, "cells": 4}, "static_dielectric_constant": {"mean": 12.198, "standard_error": 0.572, "cells": 4}, "mean_coordination": {"mean": 4.255, "standard_error": 0.025, "cells": 6}, "mean_bond_length_angstrom": {"mean": 1.988, "standard_error": 0.002, "cells": 6}, "formation_energy_ev_per_atom": {"mean": -1.628, "standard_error": 0.003, "cells": 6}, "reuss_lower_bound_on_youngs_modulus_gpa": 86.63, "neighbours": {"Ga": {"O": {"number": 4.176, "median_distance_angstrom": 1.869}}, "In": {"O": {"number": 5.308, "median_distance_angstrom": 2.138}}, "O": {"Ga": {"number": 0.449, "median_distance_angstrom": 1.869}, "In": {"number": 0.437, "median_distance_angstrom": 2.138}, "Zn": {"number": 2.965, "median_distance_angstrom": 1.984}}, "Zn": {"O": {"number": 4.146, "median_distance_angstrom": 1.984}}}, "notes_on_the_results": {"remarks": ["HSE06's highest filled and lowest empty levels at Γ, which may be a defect's, lie 2.32, 2.28, 2.29, 2.54 eV apart in the cells. It puts the six levels on each side of the gap 1.26 eV further apart, on average, than r²SCAN does.", "No Tauc gap is given, since the fitted line ends below the cells' lowest transitions.", "The cells' own indices are 2.090, 2.151, 2.129, 2.099, and those cells' mean density is 5.612 g/cm³."]}, "run_times": ["r²SCAN response to a field in our DFT code, 4 runs (99 to 101 atoms): 26 to 33 s each on one H100."]}